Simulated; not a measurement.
{"title": "SnH₄(g) → SnH₃* + H*, at neighbouring atoms of two dimers in one row (bare Ge and bare Ge) on Ge(001)-2×1", "sort": "dissociative adsorption", "process": "epitaxy on Ge from the vapour, or its doping, pretreatment or contamination", "equation": "SnH₄(g) → SnH₃* + H*", "surface": "Ge(001)-2×1: rows of dimers, eight to a cell. It is clean. The site is neighbouring atoms of two dimers in one row (Ge and Ge), which are bare. In the equation, * marks a group on the surface.", "molecules": ["stannane"], "series": [{"series": "dissociative adsorption, as the reaction changes (crystal: Ge; face: (001)-2×1; cover of the other sites: none; at neighbouring atoms of two dimers in one row (bare Ge and bare Ge))", "what_changes": "the reaction", "here": "SnH₄(g) → SnH₃* + H*"}, {"series": "dissociative adsorption, as the crystal changes (reaction: SnH₄(g) → SnH₃* + H*; face: (001)-2×1; cover of the other sites: none; site: neighbouring atoms of two dimers in one row)", "what_changes": "the crystal", "here": "Ge, at neighbouring atoms of two dimers in one row (bare Ge and bare Ge)"}, {"series": "dissociative adsorption, as the site changes (reaction: SnH₄(g) → SnH₃* + H*; crystal: Ge; face: (001)-2×1; cover of the other sites: none)", "what_changes": "the site", "here": "at neighbouring atoms of two dimers in one row (bare Ge and bare Ge)"}, {"series": "dissociative adsorption, as the site's atoms change (reaction: SnH₄(g) → SnH₃* + H*; crystal: Ge; face: (001)-2×1; cover of the other sites: none; site: neighbouring atoms of two dimers in one row)", "what_changes": "the site's atoms", "here": "at neighbouring atoms of two dimers in one row (bare Ge and bare Ge)"}], "method": {"slab": "The slab has 7 atomic layers, and was built at the bulk's r²SCAN+rVV10 lattice constants. Its lowest two layers are held, as is the underside's ending of H. The top's reconstruction and cover were chosen, and weren't tested against others. For this record DFT relaxed all but the 64 held atoms of the slab's 144 (Ge₁₁₂H₃₂), in a periodic cell of 16.00 by 16.00 Å at 90° (2.56 nm²) that is 25 Å high.", "dft": "Plane-wave PAW DFT in our DFT code, with a cutoff of 510 eV (around which the plane waves fade out), the single k-point (0.25, 0.25), Gaussian smearing of 0.02 eV and a dipole correction. Each gas is one molecule in a box, at the same cutoff. Structures were converged on r²SCAN+rVV10's own forces, to 0.03 eV/Å unless a doubt says otherwise, by our optimiser, in which a learned potential only chooses the next point. Each energy is then a single point with a search for lower electronic states, magnetic ones included. The values in HSE06-D3(BJ), rev-vdW-DF2 and RPBE are such single points on r²SCAN+rVV10's structures, and not those methods' own minima or saddles. RPBE has no dispersion term, so can put a state that dispersion binds, as it does a large adsorbed molecule, far too high.", "search": "Paths were searched with the potential PET-MAD (PET-MAD-S 1.6, learned from r²SCAN without spin), with D3(BJ) added. From 2 choices of reacting atoms it relaxed 306 poses with the bonds half made, tried to climb from 27 of them to saddles, and drove the bonds from 30 other starts, and found 17 paths, repeats included. One of the lowest paths was then tried in DFT. A path, or another reaction altogether, may exist.", "zero_point_terms": "They are harmonic, from the vibrations of 12 atoms at and around the reacting bonds, with all the others held. Each is for r²SCAN+rVV10's own states, and needn't suit a method whose value is between others.", "warnings": "The optimiser's points go through the program's interface for dynamics, which can warn of a trajectory's energy whenever the search jumps to an unrelated structure. A real change of electronic state at a given structure shows against its single point, and is then listed as a doubt."}, "known_errors": ["This sort of step missed our check against measurements. Against 3 measured activation energies of hydrides' and HCl's sticking on Si(001) and Ge(001), with zero-point terms added and the lowest of our mechanisms for each, r²SCAN+rVV10 was off by 0.33 eV on average (98% of their mean size), and too low in each. On the same structures the error was 0.26 eV (77%) in HSE06-D3(BJ), 0.21 eV (62%) in rev-vdW-DF2, 0.19 eV (57%) in RPBE. An apparent activation energy of sticking is only a rough measure of the saddle's energy from the gas.", "In 94 random steps of this kind, a second search with two to four times the tries found a path more than 0.1 eV lower, or one with no barrier, in 6, where barriers averaged 1.0 eV. Six slower ones hadn't ended, and neither search can find a mechanism that wasn't among its routes.", "On our structures, mostly of non-metals, VASP's single points repeated 133 of r²SCAN+rVV10's barriers to 0.008 eV on average (1% of their mean size), and 159 reaction energies to 0.012 eV (1%). A finer k-mesh moved such values by under 0.01 eV on average (under 1%), and by 0.17 eV at most.", "Energies are electronic ones, extrapolated to no smearing, with no zero-point, thermal or entropy terms and no spin–orbit coupling. They hold for this slab and coverage, and the slab's size wasn't varied for this case."], "doubts": ["Some of these results are doubtful; see the notes after them."], "reacting_bonds": {"where_the_product's_search_began": "SnH₃ goes to a surface Ge atom and H to the other", "bonds_to_form": ["Sn145–Ge15", "H146–Ge11"], "bonds_to_break": ["Sn145–H146"]}, "outcome": "No path for this step was found, so the barrier is unknown. One search ended thus: “A fragment took another site first.” The product is the lowest that a separate search with the potential found, relaxed by DFT.", "values": [{"quantity": "barrier", "definition": "No path was found.", "eV": null}, {"quantity": "adsorption energy", "definition": "The energy of the adsorbed complex less that of the reactants apart. It's negative where the gas binds, before it reacts. Only places near the reacting sites were searched.", "eV": {"r²SCAN+rVV10": -0.54, "HSE06-D3(BJ)": -0.62, "rev-vdW-DF2": -0.41, "RPBE": -0.03}, "agreement": "The slab's 3 methods with dispersion agree on the sign, and span 0.21 eV, or 39% of r²SCAN+rVV10's value.", "zero_point_term_to_add_eV": {"r²SCAN+rVV10": 0.03}}, {"quantity": "reaction energy", "definition": "The energy of the surface after the step less that of the reactants apart. It's negative where the step releases energy.", "eV": {"r²SCAN+rVV10": -1.69, "HSE06-D3(BJ)": -1.75, "rev-vdW-DF2": -1.35, "RPBE": -0.97}, "agreement": "The slab's 3 methods with dispersion agree on the sign, and span 0.40 eV, or 24% of r²SCAN+rVV10's value. RPBE, without dispersion, has the same sign as r²SCAN+rVV10.", "zero_point_term_to_add_eV": {"r²SCAN+rVV10": 0.05}}], "states": {"about": "All of these are r²SCAN+rVV10's, unless a key names another method. An atom's number is its place in the cell, and a bonded neighbour is any atom within about 1.3 times the sum of the covalent radii, which at a saddle can be a mere contact. Energies count from the surface before the step, with any arriving gas far away. Stiff vibrations are the harmonic ones above 1300 cm⁻¹, of the atoms around the reacting bonds alone. Bader's charges are left out where their basins were doubtful, and on a slab with covalent bonds between like atoms, where their signs can mislead. Löwdin's are on another scale, and are too positive by the electrons that their orbitals miss, as their mean shows. A slab's gap and edges are those of the whole thin slab at its k-points, surface states and underside included, so they aren't the material's own. Those points omit Γ, so they can overstate even the slab's gap, and serve only to compare states. Where a molecule has no bound empty level, its LUMO is a state of its box. The dipole is the whole cell's, and is positive where its positive end is on top.", "in_order": [{"state": "the surface before the step", "is": "a minimum", "bonded_neighbours_Å": {"Ge11": "Ge27 2.44, Ge23 2.44, Ge12 2.53", "Ge15": "Ge27 2.53, Ge31 2.53, Ge16 2.53"}, "loewdin_charges_e": {"Ge11": 0.2, "Ge15": -0.09, "mean of all atoms": 0.03}, "gap_eV": {"r²SCAN+rVV10": 0.72, "HSE06-D3(BJ)": 1.07}, "band_edges_from_the_vacuum_eV": {"r²SCAN+rVV10": {"highest_filled": -5.14, "lowest_empty": -4.41}, "HSE06-D3(BJ)": {"highest_filled": -5.23, "lowest_empty": -4.15}}, "dipole_e_Å": -0.1}, {"state": "the arriving gas", "is": "a molecule of SnH₄", "lengths_Å": {"Sn145–H146": 1.7}, "stiff_vibrations_per_cm": [1944, 1950, 1950, 1950], "bonded_neighbours_Å": {"Sn145": "H146 1.70, H148 1.70, H149 1.71, H147 1.71", "H146": "Sn145 1.70"}, "loewdin_charges_e": {"Sn145": 0.6, "H146": -0.1, "mean of all atoms": 0.04}, "homo_lumo_gap_eV": {"r²SCAN+rVV10": 7.91, "HSE06-D3(BJ)": 8.1}}, {"state": "the adsorbed complex", "is": "a minimum off the path, the lowest that was found with the gas whole, which may lie at another site", "energy_eV": -0.54, "lengths_Å": {"Sn145–H146": 1.7, "H148–Ge11": 1.83, "Sn145–Ge11": 3.31}, "stiff_vibrations_per_cm": [1546, 1937, 1975, 1988], "bonded_neighbours_Å": {"Ge11": "H148 1.83, Ge23 2.47, Ge27 2.47, Ge12 2.58", "Sn145": "H147 1.70, H146 1.70, H149 1.71, H148 1.80", "H146": "Sn145 1.70", "H148": "Sn145 1.80, Ge11 1.83"}, "loewdin_charges_e": {"Ge11": 0.14, "Sn145": 0.72, "H146": -0.07, "H148": -0.09, "mean of all atoms": 0.03}, "gap_eV": {"r²SCAN+rVV10": 0.75, "HSE06-D3(BJ)": 1.1}, "dipole_e_Å": 0.36, "other_bonds_since_the_reactants": "Ge11–H148 formed"}, {"state": "the surface after the step", "is": "a minimum", "energy_eV": -1.69, "lengths_Å": {"Sn145–Ge15": 2.61, "H146–Ge11": 1.55, "Sn145–H146": 4.26}, "stiff_vibrations_per_cm": [1898, 1909, 1925, 2020], "bonded_neighbours_Å": {"Ge11": "H146 1.55, Ge27 2.45, Ge23 2.46, Ge12 2.58", "Ge15": "Ge31 2.46, Ge27 2.46, Ge16 2.50, Sn145 2.61", "Sn145": "H149 1.71, H147 1.71, H148 1.71, Ge15 2.61", "H146": "Ge11 1.55"}, "loewdin_charges_e": {"Ge11": 0.06, "Ge15": -0.07, "Sn145": 0.52, "H146": -0.03, "mean of all atoms": 0.03}, "gap_eV": {"r²SCAN+rVV10": 0.73, "HSE06-D3(BJ)": 1.07}, "band_edges_from_the_vacuum_eV": {"r²SCAN+rVV10": {"highest_filled": -5.1, "lowest_empty": -4.37}, "HSE06-D3(BJ)": {"highest_filled": -5.2, "lowest_empty": -4.13}}, "dipole_e_Å": -0.05}]}, "structures": {"about": "Positions in Å of the reacting groups and the atoms that hold them, with the vacuum along +z. The slab is periodic in its plane, so two bonded atoms may be printed a cell apart. The minima and saddles are r²SCAN+rVV10's.", "the surface before the step": "Ge11 8.99 8.00 14.92; Ge12 11.38 8.00 15.75; Ge15 8.62 12.01 15.74; Ge16 11.01 12.00 14.91; Ge23 8.09 5.87 14.13; Ge27 8.09 10.13 14.13; Ge31 8.09 13.87 14.12", "the surface after the step": "Ge11 8.80 7.97 15.37; Ge12 11.35 7.99 15.79; Ge15 8.72 11.98 15.28; Ge16 11.19 11.98 14.89; Ge23 8.12 5.95 14.14; Ge27 8.09 9.93 14.08; Ge31 8.06 14.00 14.04; Sn145 7.90 12.16 17.75; H146 8.08 8.02 16.73; H147 8.42 13.64 18.42; H148 6.19 12.15 17.69; H149 8.45 10.86 18.72"}, "notes_on_the_results": {"doubts": ["One of the potential's lowest adsorbed complexes reacted as DFT relaxed it, by this step or another, so there may be a way with no barrier, or a deeper well before the saddle."]}, "run_times": ["relaxations with the learned potential PET-MAD and D3(BJ) (144 atoms): 27 s on 8 vCPUs (AMD EPYC).", "r²SCAN+rVV10 relaxation in our DFT code, with the learned potential PET-MAD choosing the steps, 11 runs (144 to 151 atoms): 69 to 2,170 s each on 16 vCPUs (AMD EPYC, Intel Xeon).", "r²SCAN+rVV10 single point in our DFT code, with a search for lower electronic states, 9 runs (144 to 149 atoms): 153 to 1,458 s each on 16 vCPUs (AMD EPYC, AMD EPYC 9R45, Intel Xeon, Intel Xeon 6975P-C).", "search for the step's paths with the learned potential PET-MAD and D3(BJ), 2 runs (149 atoms): 2,646 to 5,619 s each on 16 vCPUs (AMD EPYC, Intel Xeon).", "r²SCAN+rVV10 relaxation of a molecule in our DFT code, with the learned potential PET-MAD choosing the steps (5 atoms): 16 s on 8 vCPUs (AMD EPYC).", "r²SCAN+rVV10 single point of a molecule in our DFT code, with a search for lower electronic states (5 atoms): 17 s on 8 vCPUs (AMD EPYC).", "r²SCAN+rVV10 search for saddles and their ends in our DFT code, with the learned potential PET-MAD choosing the steps, 2 runs (149 atoms): 2,540 to 3,621 s each on 16 vCPUs (AMD EPYC, Intel Xeon).", "search for the lowest product with the learned potential PET-MAD and D3(BJ) (149 atoms): 552 s on 16 vCPUs (AMD EPYC).", "rev-vdW-DF2 single point of a molecule in our DFT code, with a search for lower electronic states (5 atoms): 12 s on 8 vCPUs (AMD EPYC).", "RPBE single point of a molecule in our DFT code, with a search for lower electronic states (5 atoms): 8 s on 8 vCPUs (AMD EPYC).", "HSE06-D3(BJ) single point of a molecule in our DFT code, with a search for lower electronic states (5 atoms): 15 s on 8 vCPUs (AMD EPYC).", "rev-vdW-DF2 single point in our DFT code, with a search for lower electronic states, 3 runs (144 to 149 atoms): 121 to 455 s each on 16 vCPUs (AMD EPYC, Intel Xeon).", "RPBE single point in our DFT code, with a search for lower electronic states, 3 runs (144 to 149 atoms): 123 to 252 s each on 16 vCPUs (AMD EPYC, Intel Xeon 6975P-C).", "HSE06-D3(BJ) single point in our DFT code, with a search for lower electronic states (144 atoms): 33 s on one H200.", "HSE06-D3(BJ) single point in our DFT code, with a search for lower electronic states, 2 runs (149 atoms): 40 to 46 s each on one H100.", "r²SCAN+rVV10 force constants by finite differences in our DFT code, 3 runs (144 to 149 atoms): 932 to 2,375 s each on 16 vCPUs (AMD EPYC, Intel Xeon).", "r²SCAN+rVV10 force constants by finite differences in our DFT code (5 atoms): 55 s on 8 vCPUs (AMD EPYC)."]}